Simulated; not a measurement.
{"formula": "K2PuNb3O12", "space_group": "R-3m", "property": "Bader charges", "method": {"name": "r²SCAN+U (U = 1 eV on Pu), with Bader's analysis of the density", "program": "our DFT code", "known_error": "In our tests on over 100 crystals, our DFT code's and VASP's mean charges of an element differed by 0.01 e in the median, and by about 0.3 e at most, in perchlorates, where our DFT code's match a calculation with all the electrons."}, "notes": ["Sites are numbered by element in the order of the structure's list, and are given only where an element's atoms differ by 0.05 e or more.", "A Bader charge is not an oxidation state: in a salt it's usually smaller, and in an alloy it also counts how the atoms share the space.", "Our own script averages the atoms' charges, and gives any maximum of the density on a bond between two like atoms of a non-metal or metalloid to those atoms.", "The values leave out spin–orbit coupling.", "The remaining notes are on the crystal's structure and ground state.", "r²SCAN+U can choose the wrong magnetic order, or give one to a crystal that really has none."], "caution": "The crystal's structure or ground state is in some doubt; see the notes after the results.", "values": {"mean_charges_e": {"K": 0.93, "Pu": 2.82, "Nb": 2.92, "O": -1.12}, "charges_of_unlike_sites_e": {"O1": -1.2, "O2": -1.04}, "mean_basin_volumes_Å3": {"K": 24.2, "Pu": 13.0, "Nb": 8.9, "O": 16.2}}, "structure": {"cell": {"a": 7.367, "c": 18.683}, "sites": [["K", "6c", 0, 0, 0.3996], ["Pu", "3a", 0, 0, 0], ["Nb", "9d", 0.5, 0, 0.5], ["O", "18h", 0.1262, 0.8738, 0.1856], ["O", "18h", 0.1277, 0.8723, 0.9386]], "relaxed_in": "r²SCAN+U (U = 1 eV on Pu)", "starting_structure": "a calculated one from the Alexandria database"}, "ground_state": {"method": "r²SCAN+U", "program": "our DFT code", "energy_above_hull_meV_per_atom": 110, "magnetic_order": "antiferromagnetic"}, "notes_on_the_results": {"notes": ["The basins leave out 4% of the cell, where the density is under 0.001 electrons per bohr³.", "The remaining notes are on the crystal's structure and ground state.", "The ground state's moments on plutonium are the spins alone, without the orbital moments that spin–orbit coupling brings. The real moments on plutonium, and their order, may be quite different, or they may vanish."]}, "run_times": {"this_property": ["Our DFT code, r²SCAN+U single point with Bader charges (36 atoms, 64 k-points, spin-polarised): 36 s on 16 vCPUs (Intel Xeon)."]}}